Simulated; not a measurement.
{"material": "amorphous Ge₁₄S₅₀Se₃₆", "nominal_atomic_percent": {"Ge": 14.0, "S": 50.0, "Se": 36.0}, "how_its_cells_were_made": "A learned potential (a NEP) cooled 6 melts of about 100 atoms (starting temperature 1200 K) at 0.7 K/ps, under 0.3 GPa, and another, PET-MAD, annealed them. VASP, in r²SCAN+rVV10 without spin, then relaxed each glass's atoms and volume at 0 K. The melts were cooled under a load, which was chosen to bring six trial glasses near their measured densities. So fast a quench leaves more disorder than a real glass has, and the composition may really crystallise or unmix.", "cell": "Number 6 of 6. One cell's values scatter about the glass's.", "atoms_in_the_cell": {"Ge": 14, "S": 50, "Se": 36}, "structure": {"method": "A learned potential's quench, last relaxed in r²SCAN+rVV10 by our DFT code.", "cubic_cell_side_angstrom": 14.131, "positions_angstrom": {"Ge": [[0.74, 1.21, 3.59], [3.15, 0.47, 10.75], [1.82, 5.91, 6.83], [4.29, 11.05, 6.11], [13.78, 10.46, 9.86], [13.37, 7.38, 2.51], [4.61, 12.37, 0.65], [6.01, 7.82, 1.67], [1.08, 4.74, 4.06], [3.16, 12.96, 3.52], [11.71, 11.3, 3.29], [2.23, 9.1, 7.95], [11.35, 9.04, 0.39], [8.0, 5.99, 4.01]], "S": [[8.08, 10.0, 7.69], [11.65, 3.1, 0.17], [5.74, 1.51, 6.94], [1.81, 13.8, 9.14], [9.63, 4.44, 3.98], [7.75, 9.92, 9.65], [0.06, 12.41, 12.88], [6.96, 1.86, 1.14], [11.77, 2.03, 9.83], [5.64, 3.84, 12.83], [13.36, 11.35, 7.82], [3.84, 10.49, 1.67], [12.85, 11.66, 11.56], [1.2, 4.96, 12.51], [4.36, 8.33, 7.81], [7.16, 6.45, 10.92], [2.03, 0.02, 5.01], [0.41, 4.3, 6.15], [11.97, 9.52, 4.64], [8.82, 0.93, 11.07], [0.04, 0.36, 12.52], [11.23, 7.47, 1.95], [8.74, 7.92, 4.92], [9.78, 12.02, 4.29], [3.83, 6.22, 14.11], [13.12, 2.08, 4.67], [0.87, 1.38, 8.39], [8.54, 9.12, 3.27], [6.35, 5.5, 5.45], [5.71, 1.99, 12.01], [3.77, 0.01, 1.71], [4.7, 13.01, 11.18], [7.52, 6.18, 1.84], [6.54, 9.53, 3.05], [2.15, 11.15, 2.64], [9.47, 8.64, 13.37], [10.02, 1.95, 14.03], [1.53, 6.55, 11.27], [3.9, 6.99, 1.88], [13.77, 8.58, 4.38], [13.56, 12.46, 3.73], [13.55, 5.17, 2.65], [11.36, 11.18, 1.09], [5.0, 8.92, 5.93], [0.65, 7.54, 7.78], [8.61, 2.98, 1.18], [6.1, 8.54, 13.66], [5.06, 12.33, 4.46], [6.05, 1.91, 4.96], [10.39, 13.36, 5.71]], "Se": [[13.71, 3.82, 11.5], [11.79, 4.57, 12.6], [12.84, 1.03, 8.17], [10.95, 0.43, 11.14], [11.44, 1.55, 3.29], [9.84, 1.26, 4.96], [4.03, 8.07, 12.93], [7.41, 14.09, 2.29], [7.28, 12.01, 6.95], [6.99, 12.58, 0.57], [11.2, 8.7, 8.04], [1.97, 10.09, 10.12], [7.57, 4.86, 12.41], [13.25, 8.4, 13.23], [2.08, 1.09, 12.79], [11.16, 11.04, 7.86], [11.08, 5.19, 5.45], [4.69, 2.12, 10.0], [1.95, 10.79, 6.31], [3.78, 11.68, 12.67], [10.62, 4.11, 7.49], [2.16, 2.97, 2.85], [8.79, 10.69, 12.81], [14.02, 13.79, 1.98], [12.31, 8.56, 10.12], [2.56, 6.51, 4.64], [9.49, 11.05, 10.65], [8.2, 14.06, 9.16], [3.13, 4.74, 8.42], [9.84, 5.72, 8.94], [7.43, 5.7, 8.89], [7.82, 1.84, 7.79], [5.23, 12.03, 8.04], [5.11, 3.89, 4.56], [0.6, 8.51, 0.91], [3.46, 6.23, 10.2]]}}, "density": {"method": "The volume that VASP's r²SCAN+rVV10 gave after the learned potential's quench.", "known_error": "It was about 4% under the measured density in 32 chalcogenide glasses and films.", "g_per_cm3": 3.21}, "thermal_conductivity": {"method": "Calculated by the harmonic theory of Allen and Feldman, in r²SCAN+rVV10 without spin, by our plane-wave PAW DFT code. That relaxed the cell's atoms again at its volume, to 0.003 eV/Å, and found its force constants by perturbation theory, at 300 eV and Γ. They were interpolated to 4×4×4 wavevectors, with the long-ranged forces of the Born charges. A mode's diffusivity sums its couplings to the others by the heat flux, and we gave that sum's delta function a Gaussian's standard deviation of 0.51 meV, which is four spacings of the lower half of the modes. The modes have Bose–Einstein statistics, and the structure is frozen at every temperature. Anharmonicity, the long free paths of sound waves, any electrons' heat and a film's interfaces are left out.", "known_error": "It usually reads low, and it failed its check on changes. For about 35 chalcogenide glasses and films at room temperature, it gave a median of about 0.75 of the measured value, and 0.6 to 1.15 for eight in ten. Most bulk selenides read about 0.7, as did Ge₂Sb₂Te₅, the best-measured film, while one laboratory's films and two Te-rich glasses mostly read high. It followed the changes among bulk Ge–Ga–Se glasses, but among like tellurides it did worse than assuming none. Other temperatures are unchecked, and many such glasses soften or crystallise below 600 K.", "cautions": ["Some of these results are doubtful; see the notes after them."], "at_300_k_w_per_m_k": 0.148, "along_x_y_and_z_at_300_k_w_per_m_k": [0.145, 0.151, 0.147], "by_temperature_w_per_m_k": {"100 K": 0.133, "150 K": 0.141, "200 K": 0.145, "250 K": 0.147, "300 K": 0.148, "400 K": 0.149, "500 K": 0.15, "600 K": 0.15}, "notes_on_the_results": {"cautions": ["In this cell, some interpolated modes away from Γ are imaginary, and are left out."]}}, "dielectric_response": {"method": "Perturbation theory in r²SCAN+rVV10 by our DFT code, on one shifted k-point, with the ions' part from the harmonic modes at Γ. One soft mode can dominate that part in a cell.", "known_error": "These weren't checked against measurements, and defect levels in a quenched cell's gap can inflate them. In 99 chalcogenide cells the electronic constant was a median 6% above that of a method in VASP, and the static one 9%.", "electronic_dielectric_constant": 5.57, "static_dielectric_constant": 6.8, "mean_born_charges_e": {"Ge": 2.51, "S": -0.58, "Se": -0.17}}, "run_times": ["r²SCAN+rVV10 relaxation, perturbation theory with a field and Allen–Feldman sums in our DFT code (100 atoms): 851 s on 16 vCPUs (AMD EPYC)."]}